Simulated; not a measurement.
{"formula": "V2CS", "space_group": "P6_3/mmc", "property": "magnetic moments under pressure", "method": {"name": "r²SCAN, from cells of slightly less and more volume with the shape and atoms relaxed, at 0 K", "program": "dft", "known_error": "In our tests of r²SCAN on three strongly magnetic metals, the net moment's fall with pressure was within 12% of the measured one in two of them, but three times too small in YFe₂, and in 29 crystals whose d ln m/d ln V was 1 or more, another meta-GGA found no magnetic order in half, and typically differed by a factor of two in the rest."}, "caution": "Some of these results are doubtful; see the notes after them.", "values": {"log_moment_slope_with_log_volume": null, "hydrostatic_bulk_modulus_GPa": 171}, "structure": {"cell": {"a": 3.13, "c": 10.642}, "sites": [["V", "4f", "1/3", "2/3", 0.5934], ["C", "2a", 0, 0, 0], ["S", "2c", "1/3", "2/3", 0.25]], "relaxed_in": "r²SCAN", "starting_structure": "a calculated one, made by putting other elements into a structure from the Materials Project or the Crystallography Open Database and relaxing it with the learned potential PET-OMat"}, "ground_state": {"method": "r²SCAN", "program": "dft", "energy_above_hull_meV_per_atom": 116, "magnetic_order": "antiferromagnetic", "kind_of_order_is_decided_in_this_method": false}, "notes_on_the_results": {"notes": ["With 2% less and more volume (steps of 0.02 in ln V), and the shape and atoms relaxed, in the same magnetic order, the pressure changes by +3.57 and −3.28 GPa, which is a bulk modulus of 171 GPa. Each 1% of volume changes a by 0.38% and c by 0.24%.", "The integral of the spin density's size, which is 0.27 μB per atom, changes by −53.61% when squeezed and by +31.35% when stretched. Those make no single slope, as where the spin state changes. The squeezed side alone gives a d ln m/d ln V of 26.80 and the stretched side 15.67, and neither counts as a result.", "The remaining notes are on the crystal's structure and ground state.", "The magnetic order is undecided, since the lowest states are too close to rank with confidence. DFT often gives a metal weak moments that the real one lacks, so this one's may not be real."]}, "run_times": {"this_property": ["r²SCAN relaxation in a fixed cell, 9 runs (8 atoms, 1,280 k-points, spin-polarised): from 11 s (1 step) to 36 s (3 steps) on 16 vCPUs (AMD EPYC), summing to 3.1 min."]}}